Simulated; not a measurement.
{"formula": "NiIrSb6", "space_group": "C2/m", "property": "Mössbauer parameters", "of": {"nucleus": "193Ir"}, "method": {"name": "r²SCAN+rVV10", "program": "dft", "known_error": "These runs use's own PAW data, which differ from the ground state's."}, "notes": ["Spin–orbit coupling is left out, which can move the gradients at and beside Ir and Sb. In our tests it moved some heavy elements' by next to nothing, and Bi's in Bi₂Se₃ by over half."], "values": {"sites": {"Ir": {"isomer_shift_mm_per_s": -0.33, "quadrupole_splitting_mm_per_s": -0.62, "Vzz_1e21_V_per_m2": -3.89, "asymmetry": 0.47, "Vzz_axis": "at 36° to its shortest bond (to Sb)"}}}, "structure": {"cell": {"a": 13.027, "b": 9.243, "c": 9.222, "beta": 134.91}, "sites": [["Ni", "4e", 0.25, 0.25, 0], ["Ir", "4f", 0.25, 0.25, 0.5], ["Sb", "4i", 0.1586, 0, 0.5072], ["Sb", "4i", 0.1636, 0, 0.8229], ["Sb", "8j", 0.0045, 0.3443, 0.6662], ["Sb", "8j", 0.156, 0.1618, 0.1519]], "relaxed_in": "r²SCAN+rVV10", "starting_structure": "a calculated one from the Alexandria database"}, "ground_state": {"method": "r²SCAN+rVV10", "program": "dft", "energy_above_hull_meV_per_atom": 36, "magnetic_order": "none"}, "notes_on_the_results": {"notes": ["The parameters are for atoms at rest. Velocities are for the γ ray of 73 keV. The splitting has the sign of eQVzz, for the ground level's tabulated quadrupole moment Q of +751 mb (Stone, IAEA, INDC(NDS)-0833, 2021).", "By Löwdin's projections in the DFT code, Ir's d orbitals hold 8.18 electrons, and dxy + dx²−y² − (dxz + dyz)/2 − dz² is −0.06, with z along the axis of Vzz. These counts move charge from anions to cations, so they compare only between sites with like neighbours, and to about 0.03 electron. A positive imbalance makes Vzz more positive, but uneven p orbitals, which aren't counted, often outweigh it.", "The isomer shift is against Ir metal, from the density at the nucleus by a straight line that is fitted to the measured shifts of 7 sites. So few sites make the known error itself unsure, and five of them are complex ions, which we calculated in salts of our own choice."]}, "run_times": {"this_property": ["r²SCAN+rVV10 single point with electric field gradients (16 atoms, 500 k-points): 83 s on 16 vCPUs (Intel Xeon).", "r²SCAN+rVV10 single point with electric field gradients on a coarser k-mesh as a check (16 atoms, 252 k-points): 1.7 min on 4 vCPUs (Intel Xeon).", "r²SCAN+rVV10 single point (16 atoms, 252 k-points): 40 s on 16 vCPUs (Intel Xeon).", "Together these used 40 vCPU-minutes."]}}